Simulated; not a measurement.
{"material": "amorphous Fe₉₀Nb₅Ta₅", "nominal_atomic_percent": {"Fe": 90.0, "Nb": 5.0, "Ta": 5.0}, "how_its_cells_were_made": "The learned potential PET-OMat-S 1.0 cooled 4 melts of about 100 atoms (starting temperature 1500 to 1600 K) at 36 to 110 K/ps, with its pressure corrected to DFT's, to 45% of their starting temperature, and then to 300 K in a few ps. VASP, in r²SCAN at one k-point, with collinear spin from a ferromagnetic start, then relaxed each glass's atoms and volume at 0 K. So fast a quench leaves more disorder than a real glass has, and the composition may really crystallise or unmix.", "cell": "Number 2 of 4. One cell's values scatter about the glass's.", "atoms_in_the_cell": {"Fe": 90, "Nb": 5, "Ta": 5}, "structure": {"method": "A learned potential's quench, relaxed in r²SCAN by VASP.", "cubic_cell_side_angstrom": 10.811, "positions_angstrom": {"Fe": [[4.2, 6.8, 5.96], [9.49, 8.98, 9.62], [4.22, 5.01, 1.25], [0.19, 6.91, 3.1], [10.72, 4.46, 3.59], [4.38, 4.09, 9.66], [10.65, 9.68, 7.22], [2.84, 3.45, 7.56], [9.99, 8.12, 1.21], [10.72, 5.39, 1.09], [6.23, 7.47, 4.17], [3.48, 4.19, 5.27], [6.08, 3.52, 0.9], [4.1, 6.14, 3.47], [4.98, 2.22, 7.88], [1.69, 5.64, 5.05], [9.18, 2.88, 4.72], [8.16, 10.12, 7.31], [9.69, 4.63, 6.77], [10.35, 10.09, 2.79], [7.61, 1.24, 5.59], [6.39, 5.37, 2.44], [9.37, 10.47, 5.11], [8.24, 0.74, 3.12], [5.43, 1.58, 10.18], [8.88, 3.15, 8.72], [4.62, 3.29, 3.21], [3.78, 6.46, 10.25], [5.11, 4.58, 7.13], [2.2, 10.31, 3.97], [5.39, 10.08, 0.55], [0.36, 8.86, 4.78], [1.43, 8.8, 2.04], [3.77, 9.11, 2.38], [5.63, 0.26, 6.62], [3.05, 1.83, 9.24], [7.85, 1.89, 0.01], [6.31, 9.72, 2.69], [1.16, 1.54, 10.47], [0.75, 0.55, 5.43], [3.51, 8.12, 8.41], [1.48, 1.01, 7.61], [3.16, 8.68, 0.01], [4.52, 9.47, 4.7], [6.59, 3.62, 9.23], [0.95, 5.28, 7.54], [1.56, 0.61, 1.94], [3.97, 0.64, 2.75], [5.78, 0.86, 4.15], [8.28, 4.48, 0.07], [8.94, 3.36, 2.16], [8.55, 8.49, 3.3], [2.39, 6.72, 1.48], [7.1, 10.19, 9.57], [5.09, 7.42, 1.45], [4.38, 10.42, 8.88], [8.61, 6.2, 1.92], [2.25, 4.68, 2.71], [0.48, 3.0, 8.41], [0.81, 3.05, 1.69], [5.43, 2.68, 5.58], [8.98, 6.74, 10.35], [5.46, 6.38, 8.42], [3.12, 5.77, 8.0], [9.8, 7.1, 7.87], [2.82, 9.77, 6.52], [1.69, 9.85, 8.97], [10.37, 6.64, 5.52], [2.46, 7.8, 4.21], [7.01, 3.06, 3.68], [6.36, 5.93, 10.67], [10.01, 1.19, 1.21], [5.78, 5.01, 4.79], [7.05, 9.75, 4.95], [10.19, 3.14, 10.67], [7.01, 6.34, 6.46], [8.47, 10.24, 0.92], [6.11, 1.3, 1.77], [9.71, 1.6, 6.85], [7.95, 5.47, 8.52], [5.47, 8.27, 9.85], [7.55, 7.85, 8.7], [10.68, 1.66, 3.49], [3.15, 0.15, 0.18], [2.23, 2.37, 3.59], [10.3, 5.11, 9.34], [8.54, 8.14, 5.9], [7.26, 1.4, 8.19], [7.37, 8.19, 0.68], [0.41, 10.01, 0.23]], "Nb": [[8.38, 5.54, 4.34], [7.45, 3.6, 6.54], [1.88, 4.46, 10.29], [9.78, 0.69, 9.3], [0.9, 3.18, 5.75]], "Ta": [[5.78, 8.65, 7.02], [1.55, 7.64, 6.89], [1.01, 7.33, 9.92], [3.39, 1.3, 5.55], [3.41, 2.54, 1.01]]}}, "density": {"method": "The volume that VASP's r²SCAN gave after the learned potential's quench.", "known_error": "Against 31 measured amorphous metals it was 3% high on average, and its root-mean-square error in a change was 9%.", "g_per_cm3": 8.4}}